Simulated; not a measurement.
{"fragment": "HI", "formula": "HI", "face": "NiAl(100)", "about": "Part of a network of reactions for the thermal atomic layer deposition of NiAl on itself. The slab was cut from the crystal at rev-vdW-DF2's lattice (a = 2.881 Å), and is 8.6 Å thick, with its lowest 57% of atoms held and Al outermost. In rev-vdW-DF2 its surface energy is 26% above that of the lowest face that was tried, (110), at chemical potentials midway between those of the film's equilibria with its two neighbouring solids. In rev-vdW-DF2's tests of this slab with Cl, CO and an adatom, a finer k-mesh than the energies' moved an energy of adsorption by up to 0.02 eV (1.4%), a wider cell (where the site was the same) by 0.007 eV (0.4%), and more held layers by 0.03 eV (1.9%), where the percentages are of those energies' mean size.", "method": "Plane-wave PAW DFT. rev-vdW-DF2 made the structures and vibrations, from starts that learned potentials proposed, and r²SCAN+rVV10, optB88-vdW and RPBE are single points on those structures. optB88-vdW is close kin to rev-vdW-DF2, so their agreement shows little, and RPBE has no dispersion, so it binds large fragments too weakly. A star marks what is adsorbed. Each fragment is alone in its cell on a clean face, where a film that grows is crowded and rough. Energies are electronic, with no zero-point energy unless they say so. The slab is Al48Ni36, with its lowest 48 atoms held, in a cell of 1.00 nm² by 27.5 Å, with a dipole correction. Its k-mesh is 2×2 shifted for structures and 3×3 shifted for energies, which are extrapolated from a Gaussian smearing of 0.2 eV. Each energy had a search for lower electronic states. rev-vdW-DF2's also tested for a magnet, and the other methods have spin only where it found one. Free molecules and solids were relaxed in rev-vdW-DF2 too, in cells and meshes of their own, and each method has one cutoff for them and the slab. Atoms count as bonded within 1.22 times the sum of their covalent radii plus 0.1 Å, and hollows of different stacking aren't told apart. Wavenumbers are with the slab held still, so by the reduced mass the stretch of a bond to one of its atoms is too low, by up to about half where that atom is much the lighter.", "search": "The learned potential PET-MAD relaxed 32 starts, which were made by docking it at random sites. It then tried 16 changes to the lowest. Another learned potential relaxed 48 more starts. DFT relaxed 5 of the proposed structures.", "known_errors": ["Against 9 binding energies of H, O and small molecules on Ru, Rh and Ir, derived from measurements, the mean absolute error was 0.33 eV (29% of the mean size) in rev-vdW-DF2, 0.49 (43%) in r²SCAN+rVV10, 0.33 (29%) in optB88-vdW and 0.29 (25%) in RPBE. In rev-vdW-DF2, all of them were too strong. RPBE's error is mostly that of NH₃ and two alkanes, which it binds too weakly or not at all. In rev-vdW-DF2, 7 differences between them of over 0.2 eV (0.61 on average) were 25% off, and 100% had the right sign. So rev-vdW-DF2 missed our pass mark (0.2 eV and 25%, with differences under 50% off and 85% right in sign). Trends between faces are barely tested. No measured case had a halogen, a precursor or a large ligand, or was on Mo or a compound.", "A random 75 early fragments were searched again, about three times as hard and from another seed. In rev-vdW-DF2 that found a state over 0.1 eV lower (3% of a mean formation energy) in 6 of them, by at most 0.8 eV. The larger ones among them had had about 50 to 65 starts on PET-MAD, where later ones have 112."], "first_starts_that_became_something_else_on_PET-MAD": {"H* + I*": 21}, "adsorption_energy_eV": {"reaction": "HI(g) → HI*", "rev-vdW-DF2": -0.31, "r²SCAN+rVV10": -0.29, "optB88-vdW": -0.34, "RPBE": 0.02, "range": "0.36 eV, 150% of their mean size (0.05 eV without RPBE)", "signs": "too near zero to tell"}, "desorption": {"about": "Whole, by detailed balance with an ideal gas, assuming that every collision sticks with no barrier, on 15 sites a nm². It may react sooner. The adsorbate's atoms vibrate harmonically on a rigid slab, with imaginary modes and those under 50 cm⁻¹ raised to that, which understates the entropy of what is loosely bound.", "°C": [200, 300, 400], "rev-vdW-DF2_zero_point_change_on_adsorbing_eV": 0.01, "free_energy_of_adsorption_at_10_Pa_eV": {"rev-vdW-DF2": [0.7, 0.9, 1.1], "r²SCAN+rVV10": [0.71, 0.91, 1.11], "optB88-vdW": [0.67, 0.87, 1.07]}, "log10_rate_constant_per_s": {"rev-vdW-DF2": [11.3, 11.7, 12.0], "r²SCAN+rVV10": [11.4, 11.8, 12.1], "optB88-vdW": [11.0, 11.4, 11.8], "range": [0.4, 0.4, 0.3]}, "unbound_at_this_structure_or_too_weakly_bound_for_a_rate_in": ["RPBE"]}, "in_rev-vdW-DF2": {"bonded": "no bond to the slab", "bonds_to_the_slab_Å": "none, and the nearest contact is 3.70 Å", "own_bonds_Å": {"I1–H2": 1.67}, "bader_charge_e": -0.11, "bader_charges_e": {"I1": -0.02, "H2": -0.09}, "work_function_eV": {"clean": 4.22, "with_it": 3.99}, "largest_move_of_a_slab_atom_Å": 0.03, "wavenumbers_cm-1": "7 9 33 154 159 1910", "structure_Å": "I1 0.00 0.00 3.11; H2 -0.05 0.08 4.78"}, "doubts": ["Some of these results are doubtful; see the notes after them."], "notes_on_the_results": {"doubts": ["In DFT 4 of its 5 starts didn't stay whole, and the lowest of those became H* + I*, so this minimum may be a high and short-lived one, whose energy is no guide to how strongly the face binds it."]}, "run_times": ["a search for a fragment's poses with the learned potential PET-MAD (86 atoms): 155 s on 16 vCPUs (Intel Xeon).", "relaxations with a learned potential, and not DFT (86 atoms): 7 s on one shared H100.", "rev-vdW-DF2 relaxation of a slab, 6 runs (84 to 86 atoms): 53 to 882 s each on 16 vCPUs (AMD EPYC, Intel Xeon).", "rev-vdW-DF2 single point on a slab, with a search for lower electronic states, 3 runs (84 to 86 atoms): 37 to 256 s each on 16 vCPUs (AMD EPYC, Intel Xeon).", "r²SCAN+rVV10 single point on a slab, with a search for lower electronic states, 2 runs (84 to 86 atoms): 130 to 229 s each on 16 vCPUs (AMD EPYC, Intel Xeon).", "optB88-vdW single point on a slab, with a search for lower electronic states, 2 runs (84 to 86 atoms): 73 to 94 s each on 16 vCPUs (Intel Xeon).", "RPBE single point on a slab, with a search for lower electronic states, 2 runs (84 to 86 atoms): 40 to 44 s each on 16 vCPUs (AMD EPYC, Intel Xeon).", "rev-vdW-DF2 force constants of an adsorbate by finite differences in the DFT code (86 atoms): 309 s on 16 vCPUs (Intel Xeon)."]}